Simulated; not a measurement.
{"formula": "ZrNbB4", "space_group": "Immm", "property": "orbital make-up of the electronic states", "method": {"name": "r²SCAN, with Löwdin's projections of the states", "program": "our DFT code", "known_error": "In our tests on 61 crystals, our DFT code and VASP agreed within 0.05 eV on a centre and 1 point on a share nine times in ten, but another choice of orbitals often changes a share by 10 to 60% of itself, and typically moves a centre by 0.1 eV, or by 0.3 for an early metal's d and 0.7 for a metal's p."}, "notes": ["Our DFT code projects the states on free atoms' orbitals, made orthogonal by Löwdin's method, and our own script averages over energy, so counts and shares are approximate.", "A shell's centre is the mean energy of the middle 80% of its filled states, over all its element's atoms, and its marks are the means around their 10% and 90% points. Its count includes its share of the bonds, so a formally empty shell has one too.", "Energies are from the Fermi level, and states are counted down to −17 eV. A shell may have gaps between its marks, so its centre is a mean and needn't be a level. Weight in a distant band can pull a mark far out, and the centre too.", "Densities of states are of both spins, and are converged to about 5%, except beside narrow peaks and in dips. Those at the Fermi level are averaged over about 0.1 eV, so beside a steep edge they take in its tail.", "The rest of the states lies in shells that aren't named, such as most elements' outer s, or in no orbital, as between the atoms. Most metals' empty p shells aren't projected on, so their neighbours' counts and shares take in part of that weight."], "caution": "The crystal's structure or ground state is in some doubt; see the notes after the results.", "structure": {"cell": {"a": 3.137, "b": 5.42, "c": 6.866}, "sites": [["Zr", "2a", 0, 0, 0], ["Nb", "2c", 0.5, 0.5, 0], ["B", "8l", 0, 0.3338, 0.2492]], "relaxed_in": "r²SCAN", "starting_structure": "a calculated one from the Open Quantum Materials Database"}, "values": {"filled_shells": {"Zr 4d": {"electrons_per_atom": 3.0, "centre_eV": -4.44, "lower_mark_eV": -10.0, "upper_mark_eV": -1.3}, "Nb 4d": {"electrons_per_atom": 4.1, "centre_eV": -4.1, "lower_mark_eV": -9.2, "upper_mark_eV": -0.8}, "B 2p": {"electrons_per_atom": 2.5, "centre_eV": -5.6, "lower_mark_eV": -10.1, "upper_mark_eV": -3.0}}, "states_at_the_fermi_level_per_eV_per_atom": 0.24, "mean_states_per_eV_per_atom_in_ranges_from_the_fermi_level": {"−1.5 to 0 eV": 0.13, "−0.3 to 0 eV": 0.22, "0 to 0.3 eV": 0.3, "0 to 1.5 eV": 0.33}, "shares_at_the_fermi_level_percent": {"Nb 4d": 53, "B 2p": 23, "Zr 4d": 21, "the rest": 3}, "states_at_the_fermi_level_per_eV_per_atom_of_its_element": {"Zr 4d": 0.31, "Nb 4d": 0.77, "B 2p": 0.082}}, "ground_state": {"method": "r²SCAN", "program": "our DFT code", "energy_above_hull_meV_per_atom": 6, "magnetic_order": "none"}, "notes_on_the_results": {"notes": ["Within 1.5 eV of the Fermi level the density of states, per eV and atom and averaged over about 0.1 eV, is highest (0.45) at the upper end of that range. Within 1.5 eV of the Fermi level it is lowest (0.053) at −1.30 eV.", "The remaining notes are on the crystal's structure and ground state.", "The crystal lies 6 meV per atom above another structure of this formula, one from the Materials Project in space group P6/mmm."]}, "run_times": {"this_property": ["Our DFT code, r²SCAN single point with density of states (6 atoms, 13×13×13 k-mesh, 24×24×24 k-mesh for the density of states): 34 s on 16 vCPUs (Intel Xeon)."]}}